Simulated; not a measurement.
{"formula": "Y2Au2Zn3", "space_group": "C2/m", "property": "electric field gradients and quadrupole couplings", "method": {"name": "r²SCAN", "program": "dft", "known_error": "These runs use's own PAW data, which differ from the ground state's."}, "notes": ["The gradients are for atoms at rest. Vzz is the tensor's principal value of largest size. A coupling is the size of eQVzz/h, for the isotope's tabulated quadrupole moment Q (Stone, IAEA, INDC(NDS)-0833, 2021). A site's number counts its element's sites in the structure's order.", "Spin–orbit coupling is left out, which can move the gradients at and beside Au. In our tests it moved some heavy elements' by next to nothing, and Bi's in Bi₂Se₃ by over half."], "caution": "Some of these results are doubtful; see the notes after them.", "values": {"sites": {"Y": {"Vzz_1e21_V_per_m2": 1.68, "asymmetry": 0.1}, "Au": {"Vzz_1e21_V_per_m2": 14.5, "asymmetry": 0.55, "Vzz_axis": "towards a neighbouring Zn", "isotope": "197Au", "quadrupole_coupling_size_MHz": 191, "highest_NQR_line_MHz": 100}, "Zn1": {"Vzz_1e21_V_per_m2": 5.9, "asymmetry": 0.22, "isotope": "67Zn", "quadrupole_coupling_size_MHz": 17.4, "highest_NQR_line_MHz": 5.17}, "Zn2": {"Vzz_1e21_V_per_m2": 2.77, "asymmetry": 0.02, "isotope": "67Zn", "quadrupole_coupling_size_MHz": 8.16, "highest_NQR_line_MHz": 2.45}}}, "structure": {"cell": {"a": 9.913, "b": 4.485, "c": 6.551, "beta": 110.11}, "sites": [["Y", "4i", 0.3528, 0, 0.232], ["Au", "4i", 0.3458, 0, 0.7677], ["Zn", "2a", 0, 0, 0], ["Zn", "4i", 0.0988, 0, 0.4206]], "relaxed_in": "r²SCAN", "starting_structure": "a calculated one from the Alexandria database"}, "ground_state": {"method": "r²SCAN", "program": "dft", "energy_above_hull_meV_per_atom": 30, "magnetic_order": "none"}, "notes_on_the_results": {"notes": ["By Löwdin's projections in the DFT code, Au's d orbitals hold 9.64 electrons, and dxy + dx²−y² − (dxz + dyz)/2 − dz² is −0.02, with z along the axis of Vzz. These counts move charge from anions to cations, so they compare only between sites with like neighbours, and to about 0.03 electron. A positive imbalance makes Vzz more positive, but uneven p orbitals, which aren't counted, often outweigh it.", "The gradient at Au is less sure than the known error says. Those of linear gold(I) were 11 to 38% too small, and those of square-planar gold(III) up to 1.9 mm/s off, most of all where the measured one is near zero.", "At Y, Zn1 and Zn2, a coarser mesh of k-points may change the gradient by up to a quarter, or by 0.04 × 10²¹ V/m² where it is small."]}, "run_times": {"this_property": ["r²SCAN single point with electric field gradients (7 atoms, 3,159 k-points): 45 s on 16 vCPUs (Intel Xeon).", "r²SCAN single point with electric field gradients on a coarser k-mesh as a check (7 atoms, 1,470 k-points): 78 s on 4 vCPUs (Intel Xeon).", "r²SCAN single point (7 atoms, 784 k-points): 16 s on 16 vCPUs (AMD EPYC).", "Together these used 21 vCPU-minutes."]}}